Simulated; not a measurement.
{"formula": "CaPuBr6", "space_group": "R-3", "property": "magnetic ground state among collinear orders", "method": {"name": "r²SCAN+U (U = 1 eV on Pu)", "program": "dft", "known_error": "Our tests don't give its error for the magnetic order of a compound of Np or Pu, and it can choose the wrong order, or give one to a crystal that really has none."}, "notes": ["The moments are spins alone, and a site's is that within a sphere whose radius is about 0.4 of its atom's shortest bond.", "The values with spin–orbit coupling rest on a further run, with no atom moved and the spins started along c. All the others leave it out. A small change in an actinide's spin doesn't show that the coupling matters little.", "The moments on plutonium are the spins alone, without the orbital moment, which opposes the spin and is usually as large or larger. The real moments on plutonium, and their order, may be quite different, or they may vanish."], "caution": "Some of these results are doubtful; see the notes after them.", "structure": {"cell": {"a": 6.935, "c": 19.76}, "sites": [["Ca", "3a", 0, 0, 0], ["Pu", "3b", 0, 0, 0.5], ["Br", "18f", -0.008, 0.3185, 0.5827]], "relaxed_in": "r²SCAN+U (U = 1 eV on Pu)", "starting_structure": "a calculated one from the Alexandria database"}, "values": {"magnetic_order": "ferromagnetic", "kind_of_order_is_decided_in_this_method": false, "net_moment_μB_per_formula_unit": 4.0, "magnetisation_T": 0.17, "site_moments_μB": {"Pu": 4.06, "Br": -0.04}, "with_spin_orbit": {"sizes_of_spin_moments_μB": {"Pu": 3.85}, "net_spin_moment_μB_per_formula_unit": 3.86}, "without_it_on_the_same_k_points": {"sizes_of_spin_moments_μB": {"Pu": 4.06}, "net_spin_moment_μB_per_formula_unit": 4.0}, "list_of_orders": [{"order": "parallel spins", "energy_meV_per_magnetic_atom": 0}, {"order": "spins opposed in 2/3 of the Pu–Pu pairs at 6.93 Å and 1/3 at 7.71 Å", "energy_meV_per_magnetic_atom": 0.1}, {"order": "spins opposed in 2/3 of the Pu–Pu pairs at 6.93 Å and 2/3 at 7.71 Å", "energy_meV_per_magnetic_atom": 0.3}, {"order": "spins opposed in none of the Pu–Pu pairs at 6.93 Å and all at 7.71 Å", "energy_meV_per_magnetic_atom": 0.8}]}, "ground_state": {"method": "r²SCAN+U", "program": "dft", "energy_above_hull_meV_per_atom": 23}, "notes_on_the_results": {"notes": ["By their coarse meshes of k-points, the list's energies can be several meV off.", "The lowest orders that were compared lie within 1 meV per magnetic atom of each other, so in this method the crystal would order only below about 10 K, if at all, unless other pairs of spins couple more strongly.", "The magnetic order is undecided, since the lowest states are too close to rank with confidence. One of them has opposed spins and no net moment, and the values are for another.", "This is the lowest state found from four collinear starts. The list's distances and energies, per Pu, are from rougher runs with fewer k-points, on the structure relaxed from parallel spins. With the full k-points, and relaxed only where that promised a gain, the best other state lies 0.1 meV per Pu higher. The gap depends on the order: in r²SCAN+U and on the same k-points, another state, with opposed spins and no net moment, has a gap that is 0.10 eV wider. In the rougher runs, an opposed order at +0.8 meV per Pu has a gap in r²SCAN+U that is 0.19 eV wider than parallel spins'.", "The electrons with a U may settle in several states, and this is the lowest that a search found in this cell."]}}